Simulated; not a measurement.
{"material": "amorphous Si₈₀Ti₂₀ oxide", "family": "silicate glasses and oxynitrides", "design": {"base": "Si", "second": "Ti", "second_percent": 20, "third": null, "third_percent": 0, "fourth": null, "fourth_percent": 0, "nitrogen": 0}, "nominal_atomic_percent": {"O": 66.67, "Si": 26.67, "Ti": 6.67}, "method": "One cell of this glass, which learned potentials quenched from the melt and DFT then relaxed. One cell's values scatter about the glass's. Springs kept the hot anions from pairing. So fast a quench leaves more disorder than a real glass has, and the composition may really crystallise or unmix. VASP then calculated the cells in r²SCAN+rVV10 at one k-point, without spin. A cell counts as relaxed if no force is over 0.15 eV/Å. A learned potential proposes how the ions follow a strain or a field, and directions in which it slides are pinned. That can leave one cell's modulus a fifth too high. The moduli are Voigt's averages, an upper bound. Neighbours are counted within 1.32 times the cation's usual distance to its three nearest anions, and their means are over the cations. The mean bond length averages each kind of bond's median. The formation energy is from the elements' crystals and molecules, whose runs had their own cutoff and k-meshes, with no correction. The electrons' responses are plain r²SCAN's. The spectrum is of independent electrons on a finer mesh, with the empty bands raised by HSE06's shift. Tauc's line is fitted where α is 30,000 to 200,000 per cm, and no gap is given where it ends well below the cells' lowest transitions. The index is at 633 nm, from ε∞ in a finite field, with that spectrum's dispersion.", "check_against_measurements": {"summary": "Against measurements on dense films and bulk glasses of oxides and oxynitrides, this method's mean error, and its root-mean-square error in a change, were: density 1% low and 5% (45 cases); Young's modulus 18% low and 21% (29 cases); index 1% high and 3% (34 cases); dielectric constant κ 3% low and 37% (76 cases); Tauc gap 13% low and 23% (31 cases, and 1 with no value). Over amorphous materials of all sorts, they were 1% high and 2% for 50 bond lengths, and 1% high and 13% for 53 coordination numbers. No formation energy or thermal conductivity was compared.", "properties": {"density": {"bar": "met", "least_change_taken_as_resolved": "12%"}, "Young's modulus": {"bar": "missed, with an error in a change of 21% (23% among films), against a bar of 11% and 64% for predicting no change", "least_change_taken_as_resolved": "26%"}, "refractive index": {"bar": "missed, with an error in a change of 4.1% among films, against a bar of 3.5% and 19% for predicting no change", "least_change_taken_as_resolved": "7%"}, "dielectric constant κ": {"bar": "missed, with an error in a change of 37% (45% among films), against a bar of 15% and 90% for predicting no change", "least_change_taken_as_resolved": "57%"}, "Tauc gap": {"bar": "missed, with an error in a change of 23%, against a bar of 9% and 39% for predicting no change", "least_change_taken_as_resolved": "26%"}, "mean bond length": {"bar": "missed, with an error in a change of 2.7% among films, against a bar of 2% and 22% for predicting no change", "least_change_taken_as_resolved": "4%"}, "mean coordination number": {"bar": "missed, with an error in a change of 13% (15% among films), against a bar of 10% and 69% for predicting no change", "least_change_taken_as_resolved": "17%"}}}, "atoms_in_the_cell": {"O": 66, "Si": 27, "Ti": 6}, "density_g_per_cm3": 2.324, "youngs_modulus_gpa": 57.284, "mean_coordination": 4.061, "mean_bond_length_angstrom": 1.659, "formation_energy_ev_per_atom": -3.023, "static_dielectric_constant": 4.675, "refractive_index": 1.551, "tauc_gap_ev": 4.594, "bulk_modulus_gpa": 30.912, "shear_modulus_gpa": 24.046, "electronic_dielectric_constant": 2.361, "hse06_gap_between_levels_at_gamma_ev": 5.018, "failures": [], "structure_from_the_learned_potential": {"cubic_cell_side_angstrom": 11.45, "positions_angstrom": {"O": [[8.407, 9.983, 8.734], [8.299, 5.433, 3.31], [7.624, 8.054, 7.104], [8.232, 1.944, 0.418], [4.263, 8.294, 4.23], [10.679, 6.251, 2.654], [5.334, 2.132, 8.5], [1.433, 9.201, 11.174], [3.255, 2.029, 10.303], [8.507, 2.303, 2.97], [2.344, 8.458, 6.755], [11.24, 2.496, 10.488], [7.139, 5.963, 5.591], [10.709, 2.524, 4.208], [0.815, 1.423, 5.873], [6.661, 0.894, 10.237], [2.84, 4.248, 0.621], [5.692, 6.351, 7.819], [11.307, 7.598, 7.131], [4.774, 10.987, 3.456], [0.632, 7.157, 4.629], [7.661, 3.218, 9.148], [5.632, 3.172, 10.985], [8.389, 10.691, 11.303], [8.577, 1.204, 5.366], [5.341, 9.482, 10.892], [3.463, 8.407, 1.358], [10.623, 8.901, 3.556], [1.557, 1.523, 0.768], [2.553, 10.933, 2.06], [3.789, 5.387, 10.024], [6.52, 0.246, 1.438], [10.339, 9.154, 10.394], [9.593, 4.097, 1.401], [7.155, 10.672, 6.487], [2.065, 9.314, 4.098], [2.898, 5.953, 5.059], [5.835, 9.463, 8.31], [2.793, 5.723, 7.604], [1.705, 1.669, 3.386], [0.117, 11.403, 10.667], [9.329, 10.138, 5.332], [1.983, 6.674, 11.395], [3.805, 8.121, 9.279], [10.535, 1.529, 1.319], [1.169, 4.667, 9.973], [0.772, 9.649, 8.643], [11.219, 11.413, 3.948], [10.085, 4.38, 9.179], [3.816, 10.818, 9.244], [7.914, 5.445, 10.399], [2.473, 3.484, 6.196], [0.578, 2.964, 8.026], [1.061, 7.908, 2.032], [7.374, 10.922, 3.805], [2.618, 1.317, 7.62], [6.099, 9.234, 2.13], [8.208, 5.545, 7.859], [6.17, 6.839, 0.388], [9.739, 6.2, 5.425], [7.963, 8.141, 10.514], [0.283, 9.88, 6.014], [0.6, 5.2, 6.277], [3.861, 1.831, 1.764], [8.753, 6.633, 1.047], [8.644, 3.77, 5.259]], "Si": [[8.456, 5.336, 4.911], [9.248, 2.5, 1.542], [2.435, 1.075, 2.055], [1.957, 8.063, 0.721], [0.33, 9.868, 10.195], [6.194, 10.779, 2.735], [4.669, 9.484, 9.398], [1.589, 2.335, 6.931], [2.234, 5.075, 6.222], [8.489, 4.612, 9.144], [7.139, 6.51, 7.116], [0.422, 1.394, 4.318], [11.442, 7.577, 3.165], [8.075, 11.12, 5.238], [9.107, 2.439, 4.474], [11.224, 6.523, 5.922], [10.807, 10.054, 4.705], [7.285, 9.545, 7.642], [2.399, 5.219, 10.862], [0.842, 8.926, 7.189], [7.454, 0.539, 0.152], [8.774, 9.517, 10.243], [0.134, 1.33, 0.079], [9.338, 5.559, 2.084], [6.367, 2.43, 9.719], [0.06, 3.638, 9.396], [7.703, 6.749, 11.291]], "Ti": [[5.292, 8.363, 0.809], [3.843, 1.142, 8.869], [3.487, 9.679, 3.093], [2.773, 7.845, 5.046], [4.066, 6.443, 8.602], [3.971, 2.858, 0.275]]}}, "structure_relaxed_by_dft": {"cubic_cell_side_angstrom": 11.452, "positions_angstrom": {"O": [[8.391, 9.99, 8.731], [8.304, 5.438, 3.307], [7.609, 8.051, 7.11], [8.227, 1.942, 0.414], [4.32, 8.316, 4.281], [10.691, 6.235, 2.662], [5.317, 2.146, 8.502], [1.433, 9.206, 11.167], [3.25, 2.037, 10.312], [8.504, 2.302, 2.969], [2.357, 8.462, 6.754], [11.27, 2.505, 10.498], [7.126, 5.957, 5.587], [10.713, 2.523, 4.19], [0.809, 1.429, 5.871], [6.637, 0.895, 10.244], [2.808, 4.238, 0.621], [5.687, 6.346, 7.828], [11.313, 7.605, 7.133], [4.789, 11.037, 3.514], [0.629, 7.169, 4.634], [7.658, 3.215, 9.159], [5.633, 3.189, 10.991], [8.382, 10.693, 11.3], [8.591, 1.199, 5.364], [5.357, 9.486, 10.905], [3.455, 8.404, 1.365], [10.621, 8.899, 3.553], [1.561, 1.482, 0.775], [2.61, 10.917, 2.061], [3.789, 5.364, 10.02], [6.515, 0.244, 1.441], [10.339, 9.16, 10.378], [9.597, 4.095, 1.397], [7.147, 10.666, 6.476], [2.102, 9.27, 4.049], [2.893, 5.955, 5.041], [5.814, 9.472, 8.308], [2.784, 5.739, 7.593], [1.718, 1.651, 3.386], [0.11, 11.409, 10.653], [9.34, 10.135, 5.348], [1.994, 6.68, 11.39], [3.807, 8.109, 9.316], [10.534, 1.523, 1.316], [1.159, 4.69, 9.961], [0.777, 9.661, 8.632], [11.218, 11.414, 3.941], [10.08, 4.371, 9.178], [3.798, 10.817, 9.28], [7.915, 5.454, 10.398], [2.474, 3.486, 6.193], [0.584, 2.971, 8.026], [1.035, 7.906, 2.011], [7.403, 10.911, 3.795], [2.616, 1.314, 7.628], [6.0, 9.26, 2.165], [8.203, 5.539, 7.857], [6.176, 6.846, 0.401], [9.729, 6.214, 5.433], [7.962, 8.147, 10.518], [0.309, 9.875, 5.99], [0.594, 5.203, 6.27], [3.874, 1.828, 1.76], [8.765, 6.639, 1.047], [8.658, 3.774, 5.259]], "Si": [[8.454, 5.339, 4.91], [9.246, 2.498, 1.538], [2.457, 1.059, 2.056], [1.952, 8.069, 0.719], [0.331, 9.875, 10.185], [6.191, 10.81, 2.758], [4.663, 9.484, 9.413], [1.591, 2.335, 6.932], [2.23, 5.08, 6.213], [8.485, 4.611, 9.146], [7.132, 6.504, 7.115], [0.425, 1.392, 4.312], [11.443, 7.571, 3.166], [8.084, 11.116, 5.241], [9.11, 2.44, 4.472], [11.221, 6.53, 5.921], [10.809, 10.053, 4.7], [7.269, 9.545, 7.64], [2.392, 5.218, 10.859], [0.851, 8.93, 7.182], [7.447, 0.538, 0.15], [8.772, 9.522, 10.237], [0.137, 1.324, 0.079], [9.347, 5.556, 2.081], [6.353, 2.436, 9.725], [0.059, 3.643, 9.396], [7.71, 6.755, 11.295]], "Ti": [[5.276, 8.359, 0.811], [3.839, 1.141, 8.883], [3.564, 9.677, 3.096], [2.807, 7.845, 5.051], [4.06, 6.439, 8.608], [3.973, 2.871, 0.28]]}}, "run_times": ["melt and quench on the learned potential PET-MAD-S 1.6 (with VASP's single points, to correct its pressure), 6 runs (99 to 102 atoms): 5,680 to 7,002 s each on 4 vCPUs (AMD EPYC, Intel Xeon).", "r²SCAN+rVV10 relaxation in VASP, 6 runs (99 to 102 atoms): 260 to 1,578 s each on 16 vCPUs (AMD EPYC, Intel Xeon).", "r²SCAN response to a field in VASP, 4 runs (99 to 102 atoms): 835 to 1,835 s each on 16 vCPUs (AMD EPYC, Intel Xeon).", "r²SCAN+rVV10 force constants in VASP, 4 runs (99 to 102 atoms): 599 to 1,009 s each on 16 vCPUs (AMD EPYC).", "r²SCAN+rVV10 elastic constants in VASP, 6 runs (99 to 102 atoms): 783 to 1,537 s each on 16 vCPUs (AMD EPYC, Intel Xeon).", "HSE06 levels in VASP, 4 runs (99 to 102 atoms): 143 to 212 s each on 16 vCPUs (AMD EPYC).", "r²SCAN optical spectrum in VASP, 4 runs (99 to 102 atoms): 627 to 891 s each on 16 vCPUs (AMD EPYC).", "r²SCAN response to a field in VASP (again, by damped steps, as the Born charges had missed their sum rule), 2 runs (99 to 102 atoms): 1,043 to 1,167 s each on 16 vCPUs (Intel Xeon)."]}